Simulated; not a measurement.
{"formula": "LaOSe", "space_group": "Cmce", "property": "relaxed structure and formation energy", "method": {"name": "r²SCAN", "program": "dft", "known_error": "On oxides and halides in our tests, it missed measured formation enthalpies by 0.07 eV per atom and volumes by 1% on average. Its competing phases and elements may have used one too. Put on one zero, their energies agreed within 0.13 meV per atom in nine of ten, but about one magnetic run in fifty ended in another state."}, "notes": ["A learned potential took the relaxation's first steps, and DFT finished it. No distortion of lower symmetry was looked for, except any that an order of spins or orbitals brings, so the crystal may be unstable against one.", "The hull is built from a list of measured and predicted phases of these elements, in the same method. Most of those were relaxed by a learned potential and then loosely by DFT, which in a few left the potential's cell as it was.", "The formation energy is relative to double hcp La, O₂ molecules and trigonal Se.", "Our list of phases has no other structure of this formula, so none was compared."], "structure": {"cell": {"a": 13.621, "b": 6.086, "c": 6.082}, "sites": [["La", "8d", 0.1666, 0, 0], ["O", "8e", 0.25, 0.2432, 0.25], ["Se", "8f", 0, 0.1385, 0.6392]], "relaxed_in": "r²SCAN", "before_relaxation": {"source": "a calculated one, made by putting other elements into a structure from the Materials Project or the Crystallography Open Database and relaxing it with the learned potential PET-OMat", "space_group": "Cmce", "cell": {"a": 13.779, "b": 6.08, "c": 6.075}, "sites": [["La", "8d", 0.1669, 0, 0], ["O", "8e", 0.25, 0.2437, 0.25], ["Se", "8f", 0, 0.141, 0.6412]]}}, "values": {"formation_energy_eV_per_atom": -2.838, "energy_above_hull_meV_per_atom": 29, "cohesive_energy_eV_per_atom": 5.94, "band_gap_eV": 0.92, "gap_is_direct": false, "least_direct_gap_eV": 1.73, "density_g_per_cm3": 6.16, "volume_Å3_per_atom": 21.01, "magnetic_order": "none", "dimensions_of_bonding": 3, "is_polar": false, "nearest_neighbours_Å": {"Se–Se": 2.39, "La–O": 2.41}, "neighbours": {"La": "4 O (2 at 2.41 and 2 at 2.46 Å) and 4 Se at 3.27 Å", "O": "4 La (2 at 2.41 and 2 at 2.46 Å)", "Se": "1 Se at 2.39 Å and 4 La at 3.27 Å"}, "shortest_distances_of_other_pairs_Å": {"La–La": 3.8}, "lowest_mixture_of_other_formulas": [{"formula": "La4O4Se3", "space_group": "Amm2", "share_of_atoms": 0.917, "formation_energy_eV_per_atom": -3.128, "structure_is_from": "the Materials Project"}, {"formula": "Se", "share_of_atoms": 0.083}], "energy_above_that_mixture_meV_per_atom": 29}, "notes_on_the_results": {"notes": ["Through its 4 O and 4 Se, La shares a face with 1 La, edges with 8 La, and corners with 4 La.", "The relaxed crystal is itself among the listed phases, one built by analogy with a form of LaOS.", "No moments survive from a start with parallel spins.", "The band gap is indirect, from the zone-boundary point k = (1, 0, 0) to a point near k = (0.97, 0.26, 0.25). The least direct gap lies at a point near k = (0.99, 0.2, 0.2). Here k is in the reciprocal axes of the conventional cell.", "At its size, the gap in r²SCAN is typically 20 to 40% too narrow, by our tests, and can be under half the real one."]}, "run_times": {"relaxation_and_ground_state": ["r²SCAN single point, 2 runs (12 atoms): 14 s (36 k-points, spin-polarised) and 16 s (144 k-points) on 4 vCPUs (AMD EPYC).", "r²SCAN relaxation (12 atoms, 36 k-points, 5 steps): 14 s on 4 vCPUs (AMD EPYC).", "r²SCAN single point with band energies, 2 runs (12 atoms, 96 k-points): 12 s (bands at 115 k-points) and 13 s (bands at 60 k-points) on 16 vCPUs.", "r²SCAN single point with band energies, 2 runs (12 atoms, 96 k-points): 15 s (bands at 15 k-points) and 26 s (bands at 48 k-points) on 4 vCPUs (AMD EPYC).", "Together these used 12 vCPU-minutes."]}}